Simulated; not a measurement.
{"formula": "MgCd4S5", "space_group": "R3m", "property": "lattice thermal conductivity", "of": {"temperature_K": 300}, "method": {"name": "the phonons' Boltzmann equation with three-phonon, four-phonon and isotope scattering, and wave-like tunnelling between branches, on forces from r²SCAN+rVV10", "program": "The DFT code, phono3py 4.13 and FourPhonon 1.3, with our own scripts for the force constants", "known_error": "In our test of r²SCAN near 300 K on 44 crystals that are bonded in three dimensions, it lay typically 13% above single crystals' measured values and 50% above polycrystals', and one in ten was off by a factor of 2."}, "notes": ["Mg and Cd are ordered here on sites with like surroundings, over which a real sample may mix them at random. The conductivity is the ordered model's. Scattering by disorder is left out, so the disordered alloy's may be several times lower, above all where it mixes unlike masses.", "The conductivity is a mean over directions, for the perfect lattice as it is at 0 K, whether or not that survives to this temperature.", "The force constants were fitted to the forces in 142 randomly displaced supercells, with Born charges found by perturbation theory with r²SCAN.", "The strongest bonds set the cubic forces' share, which says little of a loosely held atom.", "The carriers' medians are weighted by the heat that each mode carries, and that of the free path needn't be the product of the other two. These medians follow whichever modes still carry the heat, so more scattering can raise them.", "Branches are counted from the lowest at each wavevector.", "The phonons' mesh has 867 wavevectors, and a listed mode's share of the heat is that of all its equivalent wavevectors together. The modes nearest Γ also stand for the longer waves that the mesh misses, so their shares, and those of the lowest frequencies, depend on the mesh. The four-phonon rates are sampled at random, so the lifetime and share of a mode that is scattered mostly that way can be far off.", "Tunnelling between branches is in the conductivity, and is left out of the shares of the heat and of the medians.", "The grains' walls are taken to scatter every phonon. The values by axis within one grain have the bulk crystal's tunnelling.", "An element's sites are numbered in the order in which the structure lists them.", "Wavevectors q are in the reciprocal axes of the conventional cell.", "The remaining notes are on the crystal's structure and ground state.", "The gap in r²SCAN+rVV10 is typically 20 to 30% too narrow, by our tests."], "values": {"conductivity_W_per_m_K": 8.0, "conductivity_by_axis_W_per_m_K": {"a": 9.2, "b": 9.2, "c": 5.5}, "isotopically_pure_conductivity_W_per_m_K": 8.3, "conductivity_in_100_nm_grains_W_per_m_K": 4.4, "conductivity_by_axis_within_one_100_nm_grain_W_per_m_K": {"a": 5.3, "b": 5.3, "c": 2.4}, "frequency_below_which_heat_is_carried_in_100_nm_grains_cm-1": {"50%": 53, "90%": 141}, "percent_of_heat_by_the_lowest_three_branches_in_100_nm_grains": 32, "lattice_thermal_diffusivity_mm2_per_s": 5.2, "isochoric_heat_capacity_MJ_per_m3_K": 1.55, "heat_carriers": {"median_free_path_nm": 69, "median_speed_km_per_s": 2.0, "median_lifetime_ps": 35, "percent_of_heat_capacity_that_carries_half_the_heat": 1.6}, "frequency_below_which_heat_is_carried_cm-1": {"50%": 38, "90%": 120}, "percent_of_heat_by_frequency_cm-1": {"0 to 20": 13, "20 to 40": 38, "40 to 60": 22, "60 to 80": 10, "80 to 100": 3, "100 to 120": 4, "120 to 140": 3, "140 to 160": 3, "over 160": 4}, "percent_of_heat_by_branch": {"1": 16, "2": 19, "3": 14, "4": 5, "5": 7, "6": 4, "7 to 30": 34}, "modes_that_carry_the_most_heat": [{"branch": 3, "at": "q = (1/17, 0, 0)", "equivalent_wavevectors": 6, "frequency_cm-1": 26, "speed_km_per_s": 4.6, "lifetime_ps": 150, "percent_of_heat": 7.4}, {"branch": 2, "at": "q = (1/17, 0, 0)", "equivalent_wavevectors": 6, "frequency_cm-1": 12, "speed_km_per_s": 2.1, "lifetime_ps": 400, "percent_of_heat": 4.3}, {"branch": 1, "at": "q = (1/17, 0, 0)", "equivalent_wavevectors": 6, "frequency_cm-1": 10, "speed_km_per_s": 2.2, "lifetime_ps": 280, "percent_of_heat": 3.1}, {"branch": 2, "at": "q = (0, 1/17, 1)", "equivalent_wavevectors": 6, "frequency_cm-1": 23, "speed_km_per_s": 2.5, "lifetime_ps": 130, "percent_of_heat": 2.0}, {"branch": 1, "at": "q = (1/17, 1/17, 1)", "equivalent_wavevectors": 12, "frequency_cm-1": 22, "speed_km_per_s": 2.1, "lifetime_ps": 110, "percent_of_heat": 1.9}, {"branch": 6, "at": "q = (0, 1/17, 1)", "equivalent_wavevectors": 6, "frequency_cm-1": 38, "speed_km_per_s": 4.0, "lifetime_ps": 43, "percent_of_heat": 1.8}, {"branch": 5, "at": "q = (1/17, 0, 1)", "equivalent_wavevectors": 6, "frequency_cm-1": 36, "speed_km_per_s": 3.9, "lifetime_ps": 42, "percent_of_heat": 1.6}, {"branch": 1, "at": "q = (1/17, 0, 1)", "equivalent_wavevectors": 6, "frequency_cm-1": 18, "speed_km_per_s": 2.0, "lifetime_ps": 160, "percent_of_heat": 1.6}], "heat_capacity_weighted_anharmonic_linewidth_percent_of_frequency": 1.0, "cubic_forces_at_classical_thermal_displacements_percent_of_harmonic": 23, "four_phonon_percent_of_heat_carrying_phonons_scattering": 28, "tunnelling_percent_of_conductivity": 1}, "structure": {"cell": {"a": 4.108, "c": 50.325}, "sites": [["Mg", "3a", 0, 0, 0], ["Cd", "3a", 0, 0, 0.2], ["Cd", "3a", 0, 0, 0.398], ["Cd", "3a", 0, 0, 0.6008], ["Cd", "3a", 0, 0, 0.7991], ["S", "3a", 0, 0, 0.1497], ["S", "3a", 0, 0, 0.3476], ["S", "3a", 0, 0, 0.5506], ["S", "3a", 0, 0, 0.7488], ["S", "3a", 0, 0, 0.9515]], "relaxed_in": "r²SCAN+rVV10", "starting_structure": "a calculated one from the Alexandria database"}, "ground_state": {"method": "r²SCAN+rVV10", "program": "dft", "energy_above_hull_meV_per_atom": 16, "magnetic_order": "none"}, "notes_on_the_results": {"notes": ["The conductivity would be 48% higher without four-phonon scattering, and 3% lower in the relaxation-time approximation.", "Our own correction for the longest sound waves, which phono3py's mesh samples poorly, gives 10% of the conductivity.", "By the fitted force constants, the lowest optical mode at Γ is 29 cm⁻¹, moving the atoms mostly perpendicular to c, with 80% of its kinetic energy on Cd (26% on Cd3 and 25% on Cd2) and 20% on S; and the lowest mode of the waves that double the cell, at q = (0, 0, 3/2), is 16 cm⁻¹, moving the atoms mostly perpendicular to c, with 78% of its kinetic energy on Cd (33% on Cd1 and 25% on Cd4) and 22% on S. Under 40 cm⁻¹ the fit can be off by tens of cm⁻¹, and can hide a weak instability.", "A separate calculation of its harmonic spectrum, by frozen waves, found no imaginary mode at its own wavevectors."]}, "run_times": {"this_property": ["Drawing of randomly displaced supercells: 1 s on 4 vCPUs (AMD EPYC).", "r²SCAN+rVV10 single point, 124 runs: from 7 s (50 atoms, 4 k-points) to 49 s (40 atoms, 12 k-points) on 16 vCPUs, summing to 25 min.", "r²SCAN+rVV10 single point, 22 runs: from 21 s (40 atoms, 4 k-points) to 28 s (30 atoms, 8 k-points) on 4 vCPUs (AMD EPYC), summing to 9.1 min.", "r²SCAN DFPT permittivity and Born charges with their ground state (10 atoms, 100 k-points, further k-points of its own for the field's response): 23 s on 16 vCPUs (AMD EPYC).", "phono3py and FourPhonon, phonon Boltzmann transport with three-phonon scattering and randomly sampled four-phonon processes, after a fit of force constants to given forces (10 atoms, 867 three-phonon q-points): 2.5 min on 16 vCPUs (AMD EPYC).", "Together these used 8.1 vCPU-hours."]}}